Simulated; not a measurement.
{"formula": "GdRu4Sn6", "space_group": "I-42m", "property": "relaxed structure and formation energy", "method": {"name": "r²SCAN", "program": "dft", "known_error": "On alloys and other crystals with few anions or none in our tests, it missed measured formation enthalpies by 0.05 eV per atom and volumes by 1.5% on average. Its competing phases and elements may have used one too. Put on one zero, their energies agreed within 0.13 meV per atom in nine of ten, but about one magnetic run in fifty ended in another state."}, "notes": ["A learned potential took the relaxation's first steps, and DFT finished it. No distortion of lower symmetry was looked for, except any that an order of spins or orbitals brings, so the crystal may be unstable against one.", "The values with spin–orbit coupling rest on a further run, with no atom moved and the spins started along c. All the others leave it out.", "The hull is built from a list of measured and predicted phases of these elements, in the same method. Most of those were relaxed by a learned potential and then loosely by DFT, which in a few left the potential's cell as it was.", "In our tests the cohesive energies of 22 transition metals missed by 0.4 eV per atom on average, and a compound carries its elements' errors in proportion.", "The states at the Fermi level are averaged over about 0.1 eV.", "A label such as Sn1 counts that element's sites, in the structure's order.", "Our list of phases has no other structure of this formula, so none was compared.", "r²SCAN puts grey tin, the reference for Sn, about 0.1 eV per atom too far below white tin, the metal (against the real difference in Mehl et al., arXiv:2010.07168). So a metal's formation energy can be about 0.1 eV too high for each Sn atom, as our fit to measured intermetallics also finds, with a wide scatter. That changes its energy above the hull only where elemental Sn is a competing phase.", "r²SCAN can choose the wrong magnetic order in a metal."], "caution": "Some of these results are doubtful; see the notes after them.", "values": {"formation_energy_eV_per_atom": -0.327, "energy_above_hull_meV_per_atom": 0, "cohesive_energy_eV_per_atom": 4.76, "band_gap_eV": 0.0, "states_at_fermi_level_per_eV_per_atom": 0.58, "unenhanced_sommerfeld_coefficient_mJ_per_K2_per_mol_of_atoms": 1.36, "density_g_per_cm3": 9.13, "volume_Å3_per_atom": 21.06, "magnetic_order": "antiferromagnetic", "kind_of_order_is_decided_in_this_method": false, "net_moment_μB_per_formula_unit": 0.0, "formation_energy_with_spin_orbit_eV_per_atom": -0.325, "band_gap_with_spin_orbit_eV": 0.0, "states_at_fermi_level_with_spin_orbit_per_eV_per_atom": 0.59, "dimensions_of_bonding": 3, "is_polar": false, "nearest_neighbours_Å": {"Ru–Sn": 2.58, "Gd–Ru": 3.26}, "neighbours": {"Gd": "4 Ru at 3.26 Å and 12 Sn (4 at 3.35, 4 at 3.44 and 4 at 3.75 Å)", "Ru": "6 Sn at 2.58 to 2.78 Å, 2 Ru at 2.83 Å and 1 Gd at 3.26 Å", "Sn1": "4 Ru at 2.65 Å, 4 Sn at 3.24 Å and 2 Gd at 3.44 Å", "Sn2": "4 Ru (1 at 2.58, 2 at 2.71 and 1 at 2.78 Å), 3 Sn (2 at 3.24 and 1 at 3.40 Å) and 2 Gd at 3.35 and 3.75 Å [4 more Sn at 3.69 Å]"}, "lowest_mixture_of_other_formulas": [{"formula": "Ru2Sn3", "space_group": "P-4c2", "share_of_atoms": 0.53, "formation_energy_eV_per_atom": -0.151, "structure_is_from": "the Materials Project"}, {"formula": "Gd2Ru3Sn5", "space_group": "I-43m", "share_of_atoms": 0.455, "formation_energy_eV_per_atom": -0.464, "structure_is_by_analogy": true}, {"formula": "Ru", "share_of_atoms": 0.015}], "energy_above_that_mixture_meV_per_atom": -36}, "structure": {"cell": {"a": 6.876, "c": 9.801}, "sites": [["Gd", "2a", 0, 0, 0], ["Ru", "8i", 0.1737, 0.1737, 0.4224], ["Sn", "4c", 0, 0.5, 0], ["Sn", "8i", 0.175, 0.175, 0.7058]], "relaxed_in": "r²SCAN", "before_relaxation": {"source": "a calculated one from the Materials Project", "space_group": "I-42m", "cell": {"a": 6.882, "c": 9.816}, "sites": [["Gd", "2a", 0, 0, 0], ["Ru", "8i", 0.1736, 0.1736, 0.4223], ["Sn", "4c", 0, 0.5, 0], ["Sn", "8i", 0.175, 0.175, 0.7059]]}}, "notes_on_the_results": {"notes": ["The formation energy is relative to ferromagnetic hcp Gd, hcp Ru and grey Sn.", "The relaxed crystal is itself among the listed phases, one from the Materials Project, and the Materials Project or the COD lists a sample in its space group.", "The magnetic order is undecided, since the lowest states are too close to rank with confidence."]}, "run_times": {"relaxation_and_ground_state": ["r²SCAN single point, 3 runs (11 atoms, spin-polarised): from 25 s (75 k-points) to 29 s (6×6×6 k-mesh, light settings) on 4 vCPUs (AMD EPYC), summing to 81 s.", "r²SCAN single point, 6 runs (spin-polarised): from 21 s (11 atoms, 7×7×7 k-mesh) to 72 s (22 atoms, 216 k-points) on 16 vCPUs (AMD EPYC), summing to 4.0 min.", "r²SCAN relaxation (11 atoms, 200 k-points, spin-polarised, 5 steps): 24 s on 16 vCPUs (AMD EPYC).", "r²SCAN single point with band energies (22 atoms, 216 k-points, bands at 109 k-points, spin-polarised): 2.7 min on 16 vCPUs (AMD EPYC).", "r²SCAN single point with density of states (22 atoms, 45 k-points, 360-point k-mesh for the density of states, spin-polarised): 93 s on 16 vCPUs (AMD EPYC).", "r²SCAN+SOC single point with density of states (22 atoms, 45 k-points, 360-point k-mesh for the density of states): 19 min on 16 vCPUs (AMD EPYC).", "Together these used 7.6 vCPU-hours."]}}